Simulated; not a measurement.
{"formula": "YScZn", "space_group": "P6_3/mmc", "property": "Bader charges", "method": {"name": "r²SCAN, with Bader's analysis of the density", "program": "our DFT code", "known_error": "In our tests on over 100 crystals, our DFT code's and VASP's mean charges of an element differed by 0.01 e in the median, and by about 0.3 e at most, in perchlorates, where our DFT code's match a calculation with all the electrons."}, "notes": ["A Bader charge is not an oxidation state: in a salt it's usually smaller, and in an alloy it also counts how the atoms share the space.", "Our own script averages the atoms' charges, and gives any maximum of the density on a bond between two like atoms of a non-metal or metalloid to those atoms.", "Electrons between the atoms, as in an electride, count as an atom's unless the density has a maximum there."], "values": {"mean_charges_e": {"Y": 1.31, "Sc": 1.06, "Zn": -2.37}, "mean_basin_volumes_Å3": {"Y": 18.4, "Sc": 16.1, "Zn": 34.2}}, "structure": {"cell": {"a": 4.973, "c": 6.415}, "sites": [["Y", "2c", "1/3", "2/3", 0.25], ["Sc", "2a", 0, 0, 0], ["Zn", "2d", "1/3", "2/3", 0.75]], "relaxed_in": "r²SCAN", "starting_structure": "a calculated one from the Alexandria database"}, "ground_state": {"method": "r²SCAN", "program": "our DFT code", "energy_above_hull_meV_per_atom": 40, "magnetic_order": "none"}, "notes_on_the_results": {"notes": ["The remaining notes are on the crystal's structure and ground state.", "Another structure of this formula, one from OQMD in space group Pnma, lies 36 meV per atom below the crystal."]}, "run_times": {"this_property": ["Our DFT code, r²SCAN single point with Bader charges (6 atoms, 800 k-points): 18 s on 4 vCPUs (Intel Xeon)."]}}